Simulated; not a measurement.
{"formula": "Cd4TeSeS2", "space_group": "I-42m", "property": "effective masses", "method": {"name": "r²SCAN+rVV10 without spin–orbit coupling or phonons, as the bare bands' conductivity masses, averaged over each edge's carriers at 300 K", "program": "The DFT code and BoltzTraP2 26.3.1", "known_error": "In our tests against HSE06 with spin–orbit coupling, r²SCAN's mean masses were 8% off for the electrons of 12 semiconductors and 13% off for the holes of nine, which were mostly too light."}, "notes": ["A carrier's mass is the harmonic mean over directions.", "The distance to the next band is the least at one k-point, among the states within 0.1 eV of the edge.", "Spin–orbit coupling on its heavy atoms can change the masses markedly.", "Spin–orbit coupling splits a degenerate valence top, and can make the holes' density-of-states mass lighter.", "The remaining notes are on the crystal's structure and ground state.", "Without spin–orbit coupling, a narrow gap in r²SCAN+rVV10 of a compound of Sb, Te, Hg or Tl can be too wide as well as too narrow.", "With spin–orbit coupling a gap in r²SCAN+rVV10 is usually too narrow, so it needn't be nearer the real one than the gap without."], "structure": {"cell": {"a": 6.087, "c": 12.115}, "sites": [["Cd", "8i", 0.2391, 0.2391, 0.3644], ["Te", "2a", 0, 0, 0], ["Se", "2b", 0, 0, 0.5], ["S", "4d", 0, 0.5, 0.25]], "relaxed_in": "r²SCAN+rVV10", "starting_structure": "a calculated one from the Alexandria database"}, "values": {"electron_mass_mₑ": 0.13, "electron_masses_by_direction_mₑ": {"in the ab plane": 0.13, "along c": 0.12}, "electron_density_of_states_mass_mₑ": 0.12, "effective_density_of_conduction_states_at_300_K_per_cm3": 1e+18, "conduction_bottom_at": "Γ", "distance_to_the_next_conduction_band_eV": 2.25, "hole_mass_mₑ": 0.68, "hole_masses_by_direction_mₑ": {"in the ab plane": 0.61, "along c": 0.88}, "hole_density_of_states_mass_mₑ": 1.6, "effective_density_of_valence_states_at_300_K_per_cm3": 5e+19, "valence_top_at": "Γ", "distance_to_the_next_valence_band_eV": 0.0}, "ground_state": {"method": "r²SCAN+rVV10", "program": "dft", "energy_above_hull_meV_per_atom": 24, "magnetic_order": "none"}, "notes_on_the_results": {"notes": ["Two bands meet at the valence top."]}, "run_times": {"this_property": ["r²SCAN+rVV10 single point with band energies (8 atoms, 75 k-points, bands at 30 k-points): 19 s on 4 vCPUs (AMD EPYC).", "r²SCAN+rVV10 single point with band energies, 5 runs (8 atoms, 75 k-points): from 13 s (bands at 142 k-points) to 37 s (bands at 320 k-points) on 16 vCPUs, summing to 2.5 min.", "BoltzTraP2, band interpolation and Boltzmann transport (8 atoms, 4 bands, 650 irreducible k-points): 17 s on 4 vCPUs (AMD EPYC).", "Together these used 42 vCPU-minutes."]}}